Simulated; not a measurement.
{"formula": "YBO3", "space_group": "P-1", "property": "Bader charges", "method": {"name": "r²SCAN, with Bader's analysis of the density", "program": "our DFT code", "known_error": "In our tests on over 100 crystals, our DFT code's and VASP's mean charges of an element differed by 0.01 e in the median, and by about 0.3 e at most, in perchlorates, where our DFT code's match a calculation with all the electrons."}, "notes": ["A Bader charge is not an oxidation state: in a salt it's usually smaller, and in an alloy it also counts how the atoms share the space.", "Our own script averages the atoms' charges, and gives any maximum of the density on a bond between two like atoms of a non-metal or metalloid to those atoms.", "The remaining notes are on the crystal's structure and ground state.", "The gap in r²SCAN is typically 20 to 30% too narrow, by our tests."], "values": {"mean_charges_e": {"Y": 2.31, "B": 2.41, "O": -1.57}, "mean_basin_volumes_Å3": {"Y": 12.1, "B": 1.5, "O": 14.0}}, "structure": {"cell": {"a": 6.132, "b": 6.361, "c": 6.36, "alpha": 92.44, "beta": 107.81, "gamma": 107.58}, "sites": [["Y", "2i", 0.0507, 0.2699, 0.3399], ["Y", "2i", 0.4412, 0.8182, 0.2215], ["B", "2i", 0.0213, 0.2388, 0.785], ["B", "2i", 0.4828, 0.2788, 0.2664], ["O", "2i", 0.0392, 0.775, 0.027], ["O", "2i", 0.0897, 0.6446, 0.3699], ["O", "2i", 0.1531, 0.1255, 0.7179], ["O", "2i", 0.3693, 0.1282, 0.3852], ["O", "2i", 0.3832, 0.7957, 0.8396], ["O", "2i", 0.4391, 0.474, 0.2573]], "relaxed_in": "r²SCAN", "starting_structure": "a guess, made by putting other elements into another crystal's structure, and relaxing or resizing it with learned potentials"}, "ground_state": {"method": "r²SCAN", "program": "our DFT code", "energy_above_hull_meV_per_atom": 23, "magnetic_order": "none"}, "notes_on_the_results": {"notes": ["The remaining notes are on the crystal's structure and ground state.", "The crystal lies 23 meV per atom above another structure of this formula, one from the Materials Project in space group Cmcm."]}, "run_times": {"this_property": ["Our DFT code, r²SCAN single point with Bader charges (20 atoms, 180 k-points): 15 s on 16 vCPUs (Intel Xeon)."]}}